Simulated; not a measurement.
{"formula": "DyNi2P2", "space_group": "I4/mmm", "property": "plasma frequency and Fermi velocity", "method": {"name": "r²SCAN", "program": "Our DFT code and BoltzTraP2 26.3.1", "known_error": "In our tests on 28 metals, its plasma frequencies missed the measured ones by 13% in the median and were mostly too high, most of all in the magnets Fe and FeSn, at 1.7 and 2.6 times the measured."}, "notes": ["BoltzTraP2 interpolated the bands from 638 irreducible k-points. The sums over the Fermi surface are at 300 K, without spin–orbit coupling. The plasma frequency is Drude's, unscreened. All electrons are taken to have one mean free path λ, which isn't calculated. Correlations that make electrons heavier are left out.", "The remaining notes are on the crystal's structure and ground state.", "Dy is calculated as trivalent, with its 4f electrons held in the core, so their moment and levels are left out. Its PAW file is pslibrary's, regenerated with an added f projector that was set by agreement with VASP."], "values": {"plasma_frequency_eV": 4.31, "rms_fermi_velocity_1e5_m_per_s": 5.61, "resistivity_times_mean_free_path_1e-16_ohm_m2": 15.3, "lowest_plasma_frequency_eV": 4.09, "highest_plasma_frequency_eV": 4.72, "resistivity_times_mean_free_path_along_best_axis_1e-16_ohm_m2": 12.6, "resistivity_times_mean_free_path_along_worst_axis_1e-16_ohm_m2": 17.1}, "structure": {"cell": {"a": 3.857, "c": 9.302}, "sites": [["Dy", "2a", 0, 0, 0], ["Ni", "4d", 0, 0.5, 0.25], ["P", "4e", 0, 0, 0.3759]], "relaxed_in": "r²SCAN", "starting_structure": "a calculated one from the Materials Project"}, "ground_state": {"method": "r²SCAN", "program": "our DFT code", "energy_above_hull_meV_per_atom": 0, "magnetic_order_without_4f_moments": "none"}, "notes_on_the_results": {"notes": ["The plasma frequency is 4.09 eV in the ab plane and 4.72 along c, with a root mean square of 4.31.", "The resistivity times λ is 17.1 × 10⁻¹⁶ Ω m² in the ab plane and 12.6 along c, with a harmonic mean of 15.3."]}, "run_times": {"this_property": ["Our DFT code, r²SCAN single point with band energies, 5 runs (5 atoms, 600 k-points): from 8 s (bands at 108 k-points) to 19 s (bands at 638 k-points) on 4 vCPUs (AMD EPYC), summing to 61 s.", "BoltzTraP2, band interpolation and Boltzmann transport, 3 runs (5 atoms, 3 bands): from 5 s (108 irreducible k-points) to 7 s (638 irreducible k-points) on 4 vCPUs (Intel Xeon), summing to 18 s.", "Together these used 5.3 vCPU-minutes."]}}